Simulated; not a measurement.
{"formula": "LaPd2Si2", "space_group": "I4/mmm", "property": "phonon spectrum", "method": {"name": "harmonic phonons by finite displacements in r²SCAN", "program": "The DFT code for the forces and phonopy 4.13 for the interpolation, with our own scripts for the force constants and sums", "known_error": "In our tests on crystals that r²SCAN makes metals without moments, the entropy at 298 K was typically 2% from the measured one and at worst 13% too low (13 crystals), the highest optical frequency at Γ, without any longitudinal shift, typically 4% and at worst 14% (14), and the zone's boundary wasn't tested."}, "notes": ["The force constants are from frozen waves at 10 distinct wavevectors, on a superlattice that is at least 12 Å across.", "The electrons are smeared by 0.15 eV, which weakens any anomaly that comes from the Fermi surface.", "The sums over the modes are given whether or not the crystal survives to each temperature, and leave out anharmonicity, thermal expansion and the electrons' part.", "The k-points can move a metal's low modes far: in our tests a denser mesh raised one by half in one metal, and made a large imaginary one real in another.", "An instability that the Fermi surface causes between the calculated wavevectors could be missed, as could a weak one to a uniform strain.", "The Debye temperature is that of a Debye spectrum with the same mean frequency, and can lie far from the usual one, which rests on the sound waves.", "The dispersion's lines are in the reciprocal axes of the conventional cell, and run from Γ up to the wave that doubles the primitive cell. A point with * is interpolated, which is least sure for the lowest branches, and can make a real mode imaginary.", "Wavevectors q are in the reciprocal axes of the conventional cell."], "values": {"has_imaginary_modes": false, "highest_frequency_cm-1": 369, "optical_frequencies_at_gamma_cm-1": [98, 98, 110, 120, 120, 145, 246, 265, 265, 286, 286, 357], "frequencies_at_zone_boundary_cm-1": {"q = (1/2, 0, 1/2)": [69, 69, 90, 93, 99, 116, 117, 119, 137, 232, 265, 275, 279, 280, 343], "q = (0, 0, 1)": [84, 84, 93, 93, 99, 99, 113, 118, 132, 242, 271, 271, 275, 275, 369], "q = (1/2, 1/2, 0)": [90, 93, 106, 107, 107, 112, 119, 132, 139, 225, 268, 276, 279, 285, 314]}, "dispersion_cm-1": {"(ζ, 0, 0)": {"ζ = 0": [0, 0, 0, 98, 98, 110, 120, 120, 145, 246, 265, 265, 286, 286, 357], "ζ = 1/4*": [41, 57, 84, 89, 102, 105, 118, 121, 137, 240, 265, 266, 286, 289, 352], "ζ = 1/2": [66, 72, 89, 96, 97, 110, 117, 128, 137, 232, 265, 273, 281, 288, 341], "ζ = 3/4*": [75, 76, 87, 97, 101, 107, 113, 122, 135, 237, 272, 274, 278, 279, 355], "ζ = 1": [84, 84, 93, 93, 99, 99, 113, 118, 132, 242, 271, 271, 275, 275, 369]}, "(ζ, ζ, 0)": {"ζ = 0": [0, 0, 0, 98, 98, 110, 120, 120, 145, 246, 265, 265, 286, 286, 357], "ζ = 1/8*": [40, 42, 58, 91, 104, 107, 118, 121, 141, 243, 265, 266, 286, 288, 355], "ζ = 1/4": [73, 78, 84, 95, 102, 110, 121, 122, 132, 234, 268, 268, 284, 290, 344], "ζ = 3/8*": [95, 96, 97, 99, 103, 113, 121, 127, 132, 227, 268, 275, 279, 288, 325], "ζ = 1/2": [90, 93, 106, 107, 107, 112, 119, 132, 139, 225, 268, 276, 279, 285, 314]}, "(0, 0, ζ)": {"ζ = 0": [0, 0, 0, 98, 98, 110, 120, 120, 145, 246, 265, 265, 286, 286, 357], "ζ = 1/4*": [26, 26, 42, 99, 99, 111, 118, 118, 142, 247, 266, 266, 286, 286, 359], "ζ = 1/2": [50, 50, 80, 99, 99, 112, 112, 114, 136, 247, 268, 268, 283, 283, 363], "ζ = 3/4*": [71, 71, 98, 98, 103, 103, 106, 117, 132, 244, 269, 269, 278, 278, 368], "ζ = 1": [84, 84, 93, 93, 99, 99, 113, 118, 132, 242, 271, 271, 275, 275, 369]}}, "density_of_states": {"bin_width_cm-1": 20, "percent_of_modes": [0, 0, 2, 6, 15, 23, 12, 0, 0, 0, 0, 5, 1, 16, 11, 0, 2, 4, 0]}, "mean_frequency_cm-1": 174, "mean_frequency_by_element_cm-1": {"La": 113, "Pd": 109, "Si": 269}, "debye_temperature_of_the_mean_frequency_K": 333, "widest_gap_cm-1": 80, "branch_groups": [{"branches": 9, "range_cm-1": [0, 145], "kinetic_energy_percent": {"Pd": 63, "La": 33}}, {"branches": 1, "range_cm-1": [225, 247], "kinetic_energy_percent": {"Si": 87, "Pd": 13}}, {"branches": 4, "range_cm-1": [264, 290], "kinetic_energy_percent": {"Si": 93}}, {"branches": 1, "range_cm-1": [314, 369], "kinetic_energy_percent": {"Si": 99}}], "zero_point_energy_meV_per_atom": 32.3, "vibrational_free_energy_meV_per_atom": {"50 K": 32, "100 K": 28, "200 K": 8, "298 K": -22, "600 K": -157, "1000 K": -395}, "vibrational_entropy_J_per_K_mol_atoms": {"50 K": 3.8, "100 K": 11.9, "200 K": 24.9, "298 K": 33.8, "600 K": 50.6, "1000 K": 63.2}, "isochoric_heat_capacity_J_per_K_mol_atoms": {"50 K": 7.9, "100 K": 15.5, "200 K": 21.5, "298 K": 23.2, "600 K": 24.5, "1000 K": 24.8}, "isochoric_specific_heat_at_298_K_J_per_g_K": 0.285, "mean_on_site_force_constant_N_per_m": {"La": 112, "Pd": 87, "Si": 125}, "rms_displacement_along_one_axis_at_298_K_Å": {"La": 0.074, "Pd": 0.09, "Si": 0.081}, "rms_displacement_along_one_axis_at_0_K_Å": {"La": 0.034, "Pd": 0.04, "Si": 0.05}, "rms_displacement_by_axis_at_298_K_Å": {"La": {"c": 0.076, "perpendicular to c": 0.073}, "Pd": {"c": 0.081, "perpendicular to c": 0.094}, "Si": {"c": 0.08, "perpendicular to c": 0.082}}}, "structure": {"cell": {"a": 4.293, "c": 9.927}, "sites": [["La", "2a", 0, 0, 0], ["Pd", "4d", 0, 0.5, 0.25], ["Si", "4e", 0, 0, 0.3786]], "relaxed_in": "r²SCAN", "starting_structure": "a calculated one from the Materials Project"}, "ground_state": {"method": "r²SCAN", "program": "dft", "energy_above_hull_meV_per_atom": 0, "magnetic_order": "none"}, "notes_on_the_results": {"notes": ["The zone's boundary is listed only where a wave doubles the cell. The softest mode there has 91% of its kinetic energy on Pd, and moves the atoms mostly perpendicular to c. Pd moves furthest."]}, "run_times": {"this_property": ["r²SCAN single point (5 atoms, 1,024 k-points): 12 s on 4 vCPUs (AMD EPYC).", "r²SCAN single point, 35 runs: from 15 s (5 atoms, 1,024 k-points) to 77 s (20 atoms, 256 k-points) on 16 vCPUs (AMD EPYC), summing to 27 min.", "phonopy, phonon spectrum and thermal properties from given force constants (5 atoms): 1 s on 4 vCPUs (Intel Xeon).", "phonopy, phonon density of states from given force constants (5 atoms): 2 s on 4 vCPUs (Intel Xeon).", "phonopy, phonon dispersion from given force constants (5 atoms): 2 s on 4 vCPUs (AMD EPYC).", "Together these used 7.2 vCPU-hours."]}}